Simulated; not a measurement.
{"material": "amorphous TaYO₄ on 4H-SiC", "family": "amorphous insulators on GaN and silicon carbide", "design": {"channel": "4H-SiC", "host": "Y", "guest": "Ta", "share": 0.5, "nitrogen": 0}, "what": "one cell of amorphous TaYO₄", "formula": "Ta16Y16O64", "method": "Quenched from the melt with the learned potential PET-MAD, which also gave the vibrations, and relaxed with its cell in r²SCAN (our DFT code). The gap with vibrations is from one snapshot, so its difference from the gap at rest is noisy. A gap is at Γ. It passes over one filled level for every 20 anions, and up to as many empty ones that are spread over fewer than ten atoms. The optical permittivity is from r²SCAN in VASP.", "check_against_measurements": {"summary": "Barriers for holes were compared with 18 photoemission values from three groups, mostly of simple oxides on GaN. A change of insulator within one group's values was 0.63 eV off, against 1.03 eV for predicting no change, but among the metal oxides alone it was hardly better than predicting no change. Barriers for electrons failed the same check (1.6 eV off, no better than no change), and oxynitrides, the interface's own dipole and the other properties are unchecked.", "properties": {"barrier for holes": {"bar": "missed, with an error in a change of 0.63 eV, where 0.5 was allowed and predicting no change gives 1.03", "least_change_taken_as_resolved": "0.65 eV"}}, "failed": {"barrier for electrons": "an error in a change of 1.63 eV, against a bar of 0.50 and 1.60 for predicting no change"}}, "known_limit": "Against 12 measured cases on GaN and SiC, ten of this method's conduction edges were within about 0.8 eV, as often high as low. MgO's was about 3 eV too low, and that of an oxide of Al and Ti 1.5 eV too high. So a change in the barrier for electrons between insulators was no better than predicting none.", "caveats": ["By our own rule, a cell is partly crystallised if its cations' strongest Bragg peak is over half a perfect crystal's. Glassy ones have 0.15 to 0.4 of it, and some lie between.", "The hybrid's gaps of these glasses can miss those of real films by about 2 eV either way. Silica's is 9.9 eV against a measured 8.9 (Afanas'ev and Stesmans, 2000), and MgO's barriers on GaN are 2.3 eV for holes and 0.1 for electrons, against a measured 1.2 and 2.8 (Supardan and colleagues, 2019)."], "quench_ps": 14.4, "partly_crystallised": false, "density_g_cm3": 6.776, "optical_permittivity_zz": 3.999, "gap_ev": {"r2scan": 4.428, "hse06": 5.529, "dielectric_dependent_pbe0": 6.303, "dielectric_dependent_pbe0_with_vibrations": 6.068}, "cations": {"Ta": {"anions_around": 5.75, "median_bond_angstrom": 1.963}, "Y": {"anions_around": 7.188, "median_bond_angstrom": 2.342}}, "largest_force_left_ev_angstrom": 0.054, "structure_from_learned_potential": {"lattice_angstrom": [[10.966, 0.0, 0.0], [0.0, 10.966, 0.0], [0.0, 0.0, 10.966]], "sites_fractional": [["Ta", 0.4907, 0.7793, 0.9125], ["O", 0.6281, 0.9424, 0.6552], ["O", 0.7923, 0.2654, 0.7911], ["O", 0.942, 0.6122, 0.6654], ["Ta", 0.5908, 0.3386, 0.2471], ["Y", 0.2807, 0.5018, 0.9428], ["Y", 0.3051, 0.223, 0.1586], ["Y", 0.884, 0.4065, 0.6563], ["O", 0.5344, 0.5239, 0.2802], ["O", 0.9634, 0.4331, 0.1901], ["O", 0.1135, 0.9081, 0.9899], ["Y", 0.8295, 0.109, 0.1471], ["O", 0.4654, 0.0592, 0.4876], ["O", 0.6861, 0.1674, 0.985], ["O", 0.343, 0.28, 0.5609], ["Y", 0.5078, 0.7156, 0.2084], ["Y", 0.6763, 0.1748, 0.4803], ["O", 0.883, 0.9261, 0.2334], ["Ta", 0.331, 0.4778, 0.2876], ["O", 0.112, 0.1788, 0.4803], ["O", 0.6947, 0.9774, 0.4238], ["O", 0.7096, 0.2082, 0.2762], ["O", 0.8616, 0.2399, 0.5372], ["O", 0.5787, 0.2119, 0.6621], ["O", 0.4787, 0.5196, 0.6226], ["Ta", 0.8045, 0.8626, 0.3709], ["O", 0.7132, 0.7533, 0.2768], ["O", 0.8581, 0.4707, 0.9322], ["Y", 0.2688, 0.765, 0.4259], ["Ta", 0.9786, 0.5281, 0.0556], ["Ta", 0.0531, 0.253, 0.9061], ["O", 0.6096, 0.7169, 0.0399], ["O", 0.4378, 0.6094, 0.8693], ["O", 0.0933, 0.4134, 0.9496], ["Ta", 0.9822, 0.9275, 0.8756], ["Ta", 0.4202, 0.2275, 0.7292], ["O", 0.0579, 0.083, 0.8257], ["Ta", 0.0792, 0.7038, 0.7283], ["O", 0.3463, 0.3712, 0.7892], ["O", 0.1211, 0.8688, 0.7539], ["Ta", 0.5248, 0.8796, 0.5183], ["O", 0.3147, 0.5525, 0.4467], ["O", 0.7139, 0.5229, 0.6633], ["O", 0.2638, 0.1145, 0.3221], ["O", 0.3441, 0.4287, 0.1115], ["Y", 0.2639, 0.0117, 0.8795], ["Y", 0.7718, 0.7877, 0.6771], ["O", 0.8607, 0.9723, 0.9874], ["O", 0.3718, 0.0323, 0.0668], ["O", 0.4682, 0.1394, 0.8708], ["O", 0.6434, 0.9846, 0.1526], ["O", 0.6861, 0.3884, 0.1079], ["Y", 0.1893, 0.7764, 0.126], ["O", 0.1995, 0.197, 0.979], ["Y", 0.6833, 0.0777, 0.7918], ["Ta", 0.3028, 0.1174, 0.4929], ["O", 0.9318, 0.7629, 0.8362], ["O", 0.6028, 0.4075, 0.8654], ["O", 0.953, 0.9873, 0.4589], ["O", 0.6302, 0.3576, 0.4207], ["O", 0.508, 0.2161, 0.1365], ["O", 0.1921, 0.3779, 0.2922], ["O", 0.1346, 0.6128, 0.0372], ["O", 0.3946, 0.8052, 0.5842], ["O", 0.0392, 0.2964, 0.7367], ["Y", 0.7701, 0.8138, 0.0826], ["O", 0.3816, 0.869, 0.8248], ["Ta", 0.569, 0.5437, 0.7611], ["Ta", 0.5391, 0.0651, 0.0458], ["Ta", 0.0861, 0.0301, 0.3589], ["O", 0.0683, 0.4564, 0.5223], ["Ta", 0.7436, 0.3388, 0.9441], ["O", 0.152, 0.8884, 0.2862], ["O", 0.6239, 0.7109, 0.7898], ["O", 0.3129, 0.6537, 0.2417], ["Y", 0.0095, 0.3322, 0.3622], ["O", 0.4569, 0.8364, 0.3585], ["O", 0.0087, 0.1485, 0.255], ["Y", 0.6437, 0.5469, 0.4682], ["O", 0.8513, 0.5065, 0.443], ["O", 0.4214, 0.3235, 0.312], ["O", 0.2078, 0.971, 0.501], ["O", 0.3016, 0.1037, 0.6939], ["O", 0.9137, 0.2387, 0.0065], ["O", 0.3814, 0.7768, 0.0505], ["Ta", 0.9889, 0.6128, 0.4701], ["O", 0.5968, 0.9354, 0.9241], ["O", 0.0679, 0.6535, 0.3317], ["Y", 0.2625, 0.4615, 0.6104], ["O", 0.8827, 0.7614, 0.4931], ["O", 0.1285, 0.7039, 0.563], ["O", 0.191, 0.5859, 0.772], ["O", 0.8626, 0.9757, 0.733], ["O", 0.6437, 0.7469, 0.5171], ["Y", 0.9908, 0.1123, 0.6276], ["O", 0.9068, 0.6748, 0.0926]]}, "structure_after_r2scan": {"lattice_angstrom": [[10.552, 0.133, -0.183], [0.133, 10.802, -0.099], [-0.183, -0.099, 11.489]], "sites_fractional": [["Ta", 0.4907, 0.7668, 0.9292], ["O", 0.6195, 0.9291, 0.6588], ["O", 0.8419, 0.3024, 0.8175], ["O", 0.9427, 0.6166, 0.6587], ["Ta", 0.5979, 0.3284, 0.2584], ["Y", 0.2754, 0.4678, 0.9379], ["Y", 0.3003, 0.2227, 0.1508], ["Y", 0.8894, 0.394, 0.6454], ["O", 0.5405, 0.5161, 0.2785], ["O", 0.97, 0.4563, 0.182], ["O", 0.1295, 0.9027, 0.9708], ["Y", 0.8257, 0.1268, 0.1431], ["O", 0.4585, 0.0565, 0.4925], ["O", 0.6797, 0.1686, 0.9695], ["O", 0.3426, 0.2819, 0.5523], ["Y", 0.5178, 0.7154, 0.2137], ["Y", 0.6716, 0.1671, 0.4914], ["O", 0.8971, 0.9511, 0.2458], ["Ta", 0.3355, 0.4794, 0.2774], ["O", 0.1017, 0.185, 0.4646], ["O", 0.6848, 0.9667, 0.4328], ["O", 0.7174, 0.1961, 0.2968], ["O", 0.8526, 0.2098, 0.5738], ["O", 0.5812, 0.2048, 0.6673], ["O", 0.4604, 0.5337, 0.6505], ["Ta", 0.816, 0.875, 0.3761], ["O", 0.7284, 0.7672, 0.2742], ["O", 0.8196, 0.5107, 0.9735], ["Y", 0.2564, 0.7643, 0.4169], ["Ta", 0.9838, 0.5475, 0.054], ["Ta", 0.0347, 0.2707, 0.885], ["O", 0.6223, 0.7135, 0.0524], ["O", 0.4443, 0.5935, 0.8932], ["O", 0.0488, 0.4449, 0.915], ["Ta", 0.9782, 0.9265, 0.8754], ["Ta", 0.4085, 0.2176, 0.7131], ["O", 0.0505, 0.0889, 0.836], ["Ta", 0.0889, 0.7078, 0.7245], ["O", 0.345, 0.3648, 0.7743], ["O", 0.1117, 0.8828, 0.7334], ["Ta", 0.5172, 0.8729, 0.5208], ["O", 0.3521, 0.541, 0.4427], ["O", 0.7057, 0.51, 0.6656], ["O", 0.2564, 0.1136, 0.3097], ["O", 0.3528, 0.4242, 0.1137], ["Y", 0.2667, 0.0106, 0.8629], ["Y", 0.7665, 0.7678, 0.6775], ["O", 0.8667, 0.9749, 0.9912], ["O", 0.3622, 0.0491, 0.0464], ["O", 0.4559, 0.1249, 0.8503], ["O", 0.6482, 0.9932, 0.1428], ["O", 0.7063, 0.3578, 0.1267], ["Y", 0.1833, 0.7763, 0.115], ["O", 0.1979, 0.2521, 0.9658], ["Y", 0.6775, 0.0656, 0.7895], ["Ta", 0.2916, 0.1266, 0.472], ["O", 0.9489, 0.753, 0.8384], ["O", 0.6053, 0.3938, 0.8704], ["O", 0.9523, 0.9887, 0.4566], ["O", 0.6278, 0.3525, 0.4304], ["O", 0.5145, 0.2127, 0.137], ["O", 0.1917, 0.3851, 0.286], ["O", 0.1604, 0.5923, 0.0463], ["O", 0.3772, 0.8099, 0.5778], ["O", 0.0613, 0.2915, 0.7213], ["Y", 0.7794, 0.8237, 0.0929], ["O", 0.3707, 0.8443, 0.8338], ["Ta", 0.5736, 0.5367, 0.7763], ["Ta", 0.5399, 0.0703, 0.0326], ["Ta", 0.0704, 0.0302, 0.3398], ["O", 0.0719, 0.4496, 0.5201], ["Ta", 0.7534, 0.3499, 0.9624], ["O", 0.1496, 0.8894, 0.2722], ["O", 0.6304, 0.7015, 0.807], ["O", 0.3101, 0.6546, 0.2441], ["Y", 0.0074, 0.3487, 0.3486], ["O", 0.4552, 0.8271, 0.3638], ["O", 0.0073, 0.1659, 0.2458], ["Y", 0.5734, 0.5355, 0.4891], ["O", 0.8583, 0.4951, 0.433], ["O", 0.4228, 0.3111, 0.3076], ["O", 0.1983, 0.9747, 0.4801], ["O", 0.2736, 0.1047, 0.6769], ["O", 0.9164, 0.2511, 0.0149], ["O", 0.3896, 0.7849, 0.064], ["Ta", 0.982, 0.6111, 0.477], ["O", 0.5954, 0.9278, 0.9259], ["O", 0.0671, 0.6595, 0.3514], ["Y", 0.2615, 0.4736, 0.6072], ["O", 0.8762, 0.7658, 0.4978], ["O", 0.1466, 0.6811, 0.5685], ["O", 0.2011, 0.5901, 0.7809], ["O", 0.8579, 0.9641, 0.7395], ["O", 0.6306, 0.7271, 0.5276], ["Y", 0.0253, 0.0927, 0.6265], ["O", 0.9566, 0.7161, 0.0944]]}, "run_times": ["r²SCAN and HSE06 on the channel's crystal in our DFT code (8 atoms): 8 s on 16 vCPUs (Intel Xeon).", "melt, quench and vibrations of the glass with PET-MAD, 6 runs (96 atoms): 1,339 to 1,531 s each on 4 vCPUs (AMD EPYC).", "r²SCAN relaxation of the glass in our DFT code, 6 runs (96 atoms): 94 to 526 s each on 16 vCPUs (AMD EPYC, Intel Xeon).", "levels of the glass in our DFT code, once with HSE06 and twice with dielectric-dependent PBE0, 6 runs (96 atoms): 187 to 313 s each on 16 vCPUs (AMD EPYC, Intel Xeon).", "melt and quench of the insulator on the channel with PET-MAD, 10 runs (270 atoms): 645 to 1,367 s each on 16 vCPUs (AMD EPYC, Intel Xeon).", "r²SCAN relaxation of the stack in our DFT code, 10 runs (366 atoms): 173 to 616 s each on 16 vCPUs (AMD EPYC, Intel Xeon)."]}